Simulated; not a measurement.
{"formula": "MgHfPd6", "space_group": "P4/mmm", "property": "relaxed structure and formation energy", "method": {"name": "r²SCAN", "program": "dft", "known_error": "On alloys and other crystals with few anions or none in our tests, it missed measured formation enthalpies by 0.05 eV per atom and volumes by 1.5% on average. Its competing phases and elements may have used any of our builds. Put on one zero, their energies agreed within 0.13 meV per atom in nine of ten, but about one magnetic run in fifty ended in another state."}, "notes": ["A learned potential took the relaxation's first steps, and DFT finished it. No distortion of lower symmetry was looked for, except any that an order of spins or orbitals brings, so the crystal may be unstable against one.", "The values with spin–orbit coupling rest on a further run, with no atom moved. All the others leave it out.", "The hull is built from a list of measured and predicted phases of these elements, in the same method. Most of those were relaxed by a learned potential and then loosely by DFT, which in a few left the potential's cell as it was.", "In our tests the cohesive energies of 22 transition metals missed by 0.4 eV per atom on average, and a compound carries its elements' errors in proportion.", "The states at the Fermi level are averaged over about 0.1 eV.", "A label such as Pd1 counts that element's sites, in the structure's order.", "The formation energy is relative to hcp Mg, hcp Hf and fcc Pd (ferromagnetic in r²SCAN, unlike the real metal; the moments lower that metal by about 10 meV per Pd atom).", "Our list of phases has no other structure of this formula, so none was compared."], "structure": {"cell": {"a": 3.971, "c": 7.875}, "sites": [["Mg", "1a", 0, 0, 0], ["Hf", "1b", 0, 0, 0.5], ["Pd", "1c", 0.5, 0.5, 0], ["Pd", "1d", 0.5, 0.5, 0.5], ["Pd", "4i", 0, 0.5, 0.251]], "relaxed_in": "r²SCAN", "before_relaxation": {"source": "a calculated one from the Alexandria database", "space_group": "P4/mmm", "cell": {"a": 4.001, "c": 7.95}, "sites": [["Mg", "1a", 0, 0, 0], ["Hf", "1b", 0, 0, 0.5], ["Pd", "1c", 0.5, 0.5, 0], ["Pd", "1d", 0.5, 0.5, 0.5], ["Pd", "4i", 0, 0.5, 0.2513]]}}, "values": {"formation_energy_eV_per_atom": -0.697, "energy_above_hull_meV_per_atom": 0, "cohesive_energy_eV_per_atom": 4.78, "band_gap_eV": 0.0, "states_at_fermi_level_per_eV_per_atom": 0.64, "unenhanced_sommerfeld_coefficient_mJ_per_K2_per_mol_of_atoms": 1.51, "density_g_per_cm3": 11.25, "volume_Å3_per_atom": 15.52, "magnetic_order": "none", "formation_energy_with_spin_orbit_eV_per_atom": -0.695, "band_gap_with_spin_orbit_eV": 0.0, "states_at_fermi_level_with_spin_orbit_per_eV_per_atom": 0.64, "dimensions_of_bonding": 3, "is_polar": false, "nearest_neighbours_Å": {"Hf–Pd": 2.79, "Pd–Pd": 2.79, "Mg–Pd": 2.8}, "neighbours": {"Mg": "12 Pd (8 at 2.80 and 4 at 2.81 Å) [cuboctahedron]", "Hf": "12 Pd (8 at 2.79 and 4 at 2.81 Å) [cuboctahedron]", "Pd1": "8 Pd at 2.80 Å and 4 Mg at 2.81 Å [cuboctahedron]", "Pd2": "8 Pd at 2.79 Å and 4 Hf at 2.81 Å [cuboctahedron]", "Pd3": "2 Hf at 2.79 Å, 8 Pd (2 at 2.79, 2 at 2.80 and 4 at 2.81 Å) and 2 Mg at 2.80 Å [cuboctahedron]"}, "shortest_distances_of_other_pairs_Å": {"Mg–Hf": 3.94, "Mg–Mg": 3.97, "Hf–Hf": 3.97}, "lowest_mixture_of_other_formulas": [{"formula": "MgHf2Pd9", "space_group": "P4/mmm", "share_of_atoms": 0.75, "formation_energy_eV_per_atom": -0.768, "structure_is_from": "Alexandria"}, {"formula": "MgPd3", "space_group": "I4/mmm", "share_of_atoms": 0.25, "formation_energy_eV_per_atom": -0.471, "structure_is_from": "the Materials Project"}], "energy_above_that_mixture_meV_per_atom": -4}, "notes_on_the_results": {"notes": ["The relaxed crystal is itself among the listed phases, one from Alexandria.", "No lower state came from starting with parallel spins."]}, "run_times": {"relaxation_and_ground_state": ["The learned potential PET-MAD, first guess at the structure, which DFT may not use (8 atoms): 10 s on 4 vCPUs (Intel Xeon).", "r²SCAN single point, 5 runs (8 atoms): from 7 s (64 k-points, spin-polarised) to 16 s (810 k-points) on 4 vCPUs (AMD EPYC), summing to 61 s.", "r²SCAN relaxation (8 atoms, 294 k-points, 5 steps): 14 s on 4 vCPUs (AMD EPYC).", "r²SCAN single point with band energies (8 atoms, 384 k-points, bands at 178 k-points): 22 s on 4 vCPUs (AMD EPYC).", "r²SCAN single point with density of states (8 atoms, 144 k-points, 1,152-point k-mesh for the density of states): 18 s on 4 vCPUs (AMD EPYC).", "r²SCAN+SOC single point with density of states (8 atoms, 144 k-points, 1,152-point k-mesh for the density of states): 16 s on 16 vCPUs (AMD EPYC).", "Together these used 13 vCPU-minutes."]}}